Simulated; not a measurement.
{"formula": "NaBrO3", "space_group": "P2_13", "property": "the elastic constants, and the bulk, shear and Young's moduli, in a hybrid", "method": {"name": "small strains in a hybrid, starting from the crystal as relaxed in r²SCAN0", "program": "dft", "run_in": "r²SCAN0", "as_run": ["The DFT code strained the relaxed crystal in r²SCAN0. Its stresses are corrected for a coarse k-mesh by runs of r²SCAN."], "in_general": "The crystal is strained slightly along each independent direction, in the hybrid that relaxed it and its own magnetic order. Each cell's atoms are relaxed on a coarse k-mesh, and r²SCAN's change of stress on a fine one corrects for that, except in a magnetic or correlated insulator, or where a strain nearly closes r²SCAN's gap. The moduli are Hill's means at 0 K. The DFT code relaxes the crystal and each strained cell's atoms, and gives the stresses. Our own scripts combine them and fit the constants."}, "notes": ["The DFT code strained the relaxed crystal in r²SCAN0. Its stresses are corrected for a coarse k-mesh by runs of r²SCAN."], "structure": {"cell": {"a": 6.63}, "sites": [["Na", "4a", 0.0786, 0.0786, 0.0786], ["Br", "4a", 0.4027, 0.4027, 0.4027], ["O", "12b", 0.0035, 0.2142, 0.4044]], "relaxed_in": "r²SCAN0", "starting_structure": "a measured one from the Crystallography Open Database"}, "values": {"bulk_modulus_in_GPa": 34, "shear_modulus_in_GPa": 20, "Young's_modulus_in_GPa": 50}, "notes_on_the_results": {"notes": ["Elastic constants in GPa (atoms relaxed under strains of about 1%): C₁₁ = 64.4, C₁₂ = 18.6, C₄₄ = 18.0.", "A polycrystal, by Hill's mean: bulk modulus 33.8 GPa, shear modulus 19.8 GPa, Young's modulus 49.8 GPa, Poisson's ratio 0.25.", "Held at the hybrid's lattice and not its own, and with its atoms relaxed, r²SCAN gives a bulk modulus of 36.4 GPa and a shear modulus of 19.9 GPa."]}, "run_times": {"this_calculation": ["r²SCAN relaxation in a fixed cell for the elastic constants (20 atoms, 54 k-points, 7 steps): 85 s on 4 vCPUs (Intel Xeon).", "r²SCAN relaxation in a fixed cell for the elastic constants, 2 runs (20 atoms, 54 k-points, 7 steps): 31 s each on 16 vCPUs (AMD EPYC).", "r²SCAN0 relaxation in a fixed cell for the elastic constants, 2 runs (20 atoms, 3×3×3 k-mesh, 4 steps): 4.0 to 4.9 min each on 16 vCPUs (AMD EPYC).", "r²SCAN single point for the elastic constants, 4 runs (20 atoms): from 7 s (3×3×3 k-mesh) to 27 s (54 k-points) on 4 vCPUs, summing to 62 s.", "Together these used 2.8 vCPU-hours."]}}